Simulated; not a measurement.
{"material": "A monolayer of AgLaP₂S₆, of CuInP₂S₆'s type", "series": ["Monolayers of CuInP₂S₆'s type, with X, La and S: the element X changes", "Monolayers of CuInP₂S₆'s type, with Ag, X and S: the element X changes", "Monolayers of CuInP₂S₆'s type, with Ag, La and X: the element X changes"], "method": "Plane-wave PAW DFT in VASP, with static nuclei and a dipole correction, for a free-standing layer. It's relaxed in r²SCAN+rVV10 at 500 eV and 6×6 k-points, and everything is relaxed again in each of r²SCAN, PBEsol and LDA. The polar form's lattice is relaxed. HSE06 gives single points on the r²SCAN+rVV10 structures, at 350 eV and 3×3 k-points. Levels are generalised Kohn–Sham ones, on the mesh and the lines of symmetry, or for HSE06 on its mesh and at the main method's edges and valleys. Spin–orbit coupling is left out unless it's named, and starts with spin were tried in r²SCAN+rVV10. The layer's type of structure is assumed, and it may never have been made in that form. The polar form is tested by shaking it and relaxing it again without symmetry, in one cell. A reversal is the same in every cell, on the polar form's lattice. Its path is a climbing-image elastic band without symmetry, by way of the lowest of several forms that lie midway between the polarities. Any other of those that lies under that band's top gets a band too, and the lowest top, to within 1%, is the barrier. It's tested for a lower way beside it, by its curvatures or, if it's a midway form, by a shake. HSE06's barrier is only the highest of its energies at the summits and wells of r²SCAN+rVV10's path, and not its own saddle's. Real layers switch by nuclei and moving walls, so the barrier gives no coercive field or Curie temperature. The FFT grids are set by hand, so that compared runs share them, and VASP warns wherever one is under its accurate size.", "definitions": "The cell is hexagonal, with 10 atoms. The polar shift is the height of the mobile ion (Cu or Ag) over the middle of the chalcogens' two planes. The potential's step is the electrostatic potential in the vacuum above less that below, and so is positive where the dipole points up. An electron's vacuum level is that much higher below than above. The polarisation is the dipole per area, which is ε₀ times the step. The barrier is the top of the path over the polar form, with that form's lattice held.", "known_errors": ["Against measurements, r²SCAN+rVV10's mean absolute error, as a share of their mean, is 0.4% for lattice constants (16 values; 8% in changes between like cases, with 15 of 16 the right way; mark met); 21% for polar displacements in the types of NbOI₂ and CuInP₂S₆ (8 values, mostly too low; 33% in changes between like cases, with 5 of 5 the right way; mark missed); 5% for the metals' pairing in NbOI₂'s type (3 values, mostly too high; 16% in changes between like cases, with 3 of 3 the right way; mark met); and it's right on whether one cell is polar, antipolar or centred for 17 of 17 compounds (mark met). The marks are our own, and were set beforehand. Nearly all those measurements are of bulk crystals, and some at room temperature. They don't include the lattices of SnS, SnSe, GeS or GeSe, on which the methods differ far more.", "Polarisations and barriers weren't checked against measurements. In an early sample of these monolayers, r²SCAN+rVV10's barriers differ from the RPA's by 4.6% (4 cases, mostly above, and 8% at worst). A barrier depends steeply on the lattice. Repeats with other shakes and four times the search found no lower form, and moved the relaxed barriers by up to 0.2 meV a cell in SnS, GeSe and In₂Se₃, and 2.5 meV (0.9%) in CuInP₂S₆.", "In an early sample, Quantum ESPRESSO differs from VASP by 0.1% (2 cases, mostly below, and 0.8% at worst) in the polarisation, and 3.0% (2 cases, and 47% at worst) in the barrier. Each such percentage is the sum of the differences' sizes over the sum of the values'. A later case can differ by more than the sample's worst.", "Band edges and gaps weren't checked against measurements. These methods' gaps, HSE06's included, are usually under a free layer's quasiparticle gap."], "verdict": {"r²SCAN+rVV10": "The polar form is a local minimum.", "r²SCAN": "The polar form is a local minimum.", "PBEsol": "The polar form is a local minimum.", "LDA": "The polar form is a local minimum.", "methods_agree_on_whether_it_has_a_stable_polar_form": "yes", "lower_forms": "Another form, listed below or met on the path of reversal, lies under it by at least 94 meV a cell in r²SCAN+rVV10 and 86 meV a cell in r²SCAN."}, "form_relaxed_from_a_polar_start": {"r²SCAN+rVV10": {"lattice_A": [6.407], "thickness_A": 3.36, "polar_shift_A": 0.886}, "r²SCAN": {"lattice_A": [6.447], "thickness_A": 3.36, "polar_shift_A": 0.965}, "PBEsol": {"lattice_A": [6.322], "thickness_A": 3.33, "polar_shift_A": 0.932}, "LDA": {"lattice_A": [6.248], "thickness_A": 3.3, "polar_shift_A": 0.92}, "r²SCAN+rVV10_bonds_A": ["La: 3 S at 2.91, 3 S at 2.96", "Ag: 3 S at 2.58, 3 S at 3.20"], "polarisation_pC_per_m": {"r²SCAN+rVV10": -2.35, "r²SCAN": -1.7, "PBEsol": -2.54, "LDA": -3.18, "HSE06": -2.43}, "potential's_step_V": {"r²SCAN+rVV10": -0.266, "r²SCAN": -0.192, "PBEsol": -0.287, "LDA": -0.36, "HSE06": -0.274}, "gap_eV": {"r²SCAN+rVV10": 2.696, "r²SCAN": 2.749, "PBEsol": 2.335, "PBEsol with spin–orbit coupling": 2.323, "LDA": 2.306, "HSE06": 3.376}, "valence_and_conduction_edges_against_the_vacuum_above_eV": {"r²SCAN+rVV10": [-6.644, -3.948], "r²SCAN": [-6.661, -3.912], "PBEsol": [-6.353, -4.018], "PBEsol with spin–orbit coupling": [-6.347, -4.024], "LDA": [-6.502, -4.196], "HSE06": [-7.115, -3.739]}, "their_places": {"r²SCAN+rVV10": ["M", "K"], "PBEsol with spin–orbit coupling": ["M", "K"], "HSE06": ["M", "K"]}}, "other_forms'_energies_on_that_lattice_meV_per_cell": {"with no polar shift": {"r²SCAN+rVV10": 120.38, "r²SCAN": 105.02, "PBEsol": 190.22, "LDA": 249.04, "HSE06": 155.84}, "with the mobile ion in the middle plane, moved towards the other metal": {"r²SCAN+rVV10": "relaxes to no shift", "r²SCAN": "relaxes to no shift", "PBEsol": "relaxes to no shift", "LDA": "relaxes to no shift"}, "with the mobile ion in the middle plane, moved towards the phosphorus": {"r²SCAN+rVV10": "relaxes to no shift", "r²SCAN": "relaxes to no shift", "PBEsol": "relaxes to no shift", "LDA": "relaxes to no shift"}, "polar, but buckled, with two unlike rows of mobile ions (from an antipolar start)": {"r²SCAN+rVV10": -93.7, "r²SCAN": -85.5}, "antipolar, with alternate rows of cells reversed": {"PBEsol": 26.9, "LDA": 18.0}}, "other_forms'_energies_on_their_own_lattices_meV_per_cell": {"with no polar shift": {"r²SCAN+rVV10": 105.24, "r²SCAN": 88.7, "PBEsol": 164.06, "LDA": 223.2}}, "reversal_with_the_lattice_held": {"barrier_meV_per_cell": {"r²SCAN+rVV10": 120.38, "r²SCAN": 105.02, "PBEsol": 190.22, "LDA": 249.04, "HSE06": 155.84}, "methods_agree_that_the_top_is_above_the_polar_form": "yes", "route": {"r²SCAN+rVV10": "By the form with no polar shift, which is its top to within 0.5 meV.", "r²SCAN": "By the form with no polar shift, which is its top to within 0.5 meV.", "PBEsol": "By the form with no polar shift, which is its top to within 0.5 meV.", "LDA": "By the form with no polar shift, which is its top to within 0.5 meV."}, "r²SCAN+rVV10_path": {"note": "The second half is the first one's image.", "distance_over_all_atoms_A": [0.0, 0.27, 0.54, 0.8, 1.05, 1.34], "energy_meV_per_cell": [0.0, 13.1, 43.9, 81.0, 108.8, 120.4], "polar_shift_A": [0.89, 0.68, 0.5, 0.33, 0.17, 0.0], "potential's_step_V": [-0.27, -0.23, -0.17, -0.11, -0.05, 0.0], "bonds_at_the_top_A": ["Ag: 6 S at 2.77", "La: 6 S at 2.91"], "largest_force_left_at_the_top_eV_per_A": 0.002}}, "other_forms_in_larger_cells": {"search": "The learned potential PET-MAD relaxed 96 shaken starts in cells of 1×1, 2×1 and 1×2, on the polar form's lattice. r²SCAN+rVV10 then roughly relaxed its lowest other forms, which can lead back to one that is listed above.", "r²SCAN+rVV10": [{"cell": "2×1", "energy_over_the_polar_form_meV_per_cell": -94.0, "space_group_within_0.1_A": "P1", "size_of_its_step_V": 0.12, "thickness_A": 4.03}]}, "r²SCAN+rVV10_structure_relaxed_from_a_polar_start": {"cell_A": [[5.5484, -3.2033, 0.0], [5.5484, 3.2033, 0.0], [0.0, 0.0, 18.0]], "fractional_positions": {"Ag": "0.3333 0.3333 0.5493", "La": "0.6667 0.6667 0.4741", "P": "0.0000 0.0000 0.5599; 0.0000 0.0000 0.4357", "S": "0.9544 0.3241 0.5934; 0.6639 0.2550 0.4068; 0.7215 0.9544 0.5934; 0.0811 0.6639 0.4068; 0.3241 0.7215 0.5934; 0.2550 0.0811 0.4068"}}, "run_times": ["r²SCAN+rVV10 relaxation in VASP, 6 runs (10 atoms): 405 to 1,877 s each on 16 vCPUs (AMD EPYC).", "r²SCAN+rVV10 single point and bands in VASP (10 atoms): 169 s on 32 vCPUs (AMD EPYC).", "r²SCAN+rVV10 relaxation in VASP, 2 runs (10 atoms): 720 to 800 s each on 8 vCPUs (AMD EPYC).", "r²SCAN+rVV10 relaxation in VASP, 10 runs (10 to 20 atoms): 201 to 2,370 s each on 32 vCPUs (AMD EPYC, Intel Xeon).", "r²SCAN+rVV10 elastic band in VASP (10 atoms): 1,802 s on 32 vCPUs (AMD EPYC).", "r²SCAN relaxation in VASP, 5 runs (10 atoms): 397 to 1,934 s each on 16 vCPUs (AMD EPYC).", "r²SCAN single point and bands in VASP (10 atoms): 249 s on 32 vCPUs (AMD EPYC).", "r²SCAN relaxation in VASP, 2 runs (10 atoms): 584 to 621 s each on 8 vCPUs (AMD EPYC).", "r²SCAN relaxation in VASP, 9 runs (10 to 20 atoms): 265 to 2,774 s each on 32 vCPUs (AMD EPYC, Intel Xeon).", "r²SCAN elastic band in VASP (10 atoms): 1,085 s on 32 vCPUs (Intel Xeon).", "PBEsol relaxation in VASP, 5 runs (10 atoms): 285 to 1,454 s each on 8 vCPUs (AMD EPYC, Intel Xeon).", "PBEsol single point and bands in VASP (10 atoms): 153 s on 16 vCPUs (AMD EPYC).", "PBEsol single point and bands with spin–orbit coupling in VASP (10 atoms): 555 s on 32 vCPUs (AMD EPYC).", "PBEsol relaxation in VASP, 5 runs (10 to 20 atoms): 177 to 1,842 s each on 16 vCPUs (AMD EPYC).", "PBEsol elastic band in VASP (10 atoms): 1,255 s on 32 vCPUs (AMD EPYC).", "LDA relaxation in VASP, 5 runs (10 atoms): 268 to 1,123 s each on 8 vCPUs (AMD EPYC, Intel Xeon).", "LDA single point and bands in VASP (10 atoms): 197 s on 16 vCPUs (AMD EPYC).", "LDA relaxation in VASP, 5 runs (10 to 20 atoms): 147 to 1,869 s each on 16 vCPUs (AMD EPYC).", "LDA elastic band in VASP (10 atoms): 1,178 s on 32 vCPUs (AMD EPYC).", "HSE06 single point in VASP, 2 runs (10 atoms): 219 to 271 s each on 32 vCPUs (AMD EPYC).", "r²SCAN+rVV10 single points with spin in VASP (10 atoms): 546 s on 8 vCPUs (AMD EPYC).", "r²SCAN+rVV10 single points with spin in VASP (10 atoms): 232 s on 16 vCPUs (AMD EPYC).", "a search for other forms with the learned potential PET-MAD (20 atoms): 227 s on 16 vCPUs (AMD EPYC).", "r²SCAN+rVV10 single points in VASP (20 atoms): 305 s on 32 vCPUs (AMD EPYC)."]}